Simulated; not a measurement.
{"formula": "SrLaGa", "space_group": "Cmcm", "property": "magnetic moments under pressure", "method": {"name": "r²SCAN, from cells of slightly less and more volume with the shape and atoms relaxed, at 0 K", "program": "dft", "known_error": "In our tests of r²SCAN on three strongly magnetic metals, the net moment's fall with pressure was within 12% of the measured one in two of them, but three times too small in YFe₂, and in 29 crystals whose d ln m/d ln V was 1 or more, another meta-GGA found no magnetic order in half, and typically differed by a factor of two in the rest."}, "notes": ["The remaining notes are on the crystal's structure and ground state.", "r²SCAN can give a metal moments that are too large, or that the real one lacks, and can choose the wrong order."], "caution": "The crystal's structure or ground state is in some doubt; see the notes after the results.", "structure": {"cell": {"a": 4.548, "b": 22.754, "c": 4.31}, "sites": [["Sr", "4c", 0, 0.1855, 0.25], ["La", "4c", 0, 0.431, 0.25], ["Ga", "4c", 0, 0.0343, 0.25]], "relaxed_in": "r²SCAN", "starting_structure": "a calculated one from the Alexandria database"}, "values": {"log_moment_slope_with_log_volume": 0.73, "hydrostatic_bulk_modulus_GPa": 22.8}, "ground_state": {"method": "r²SCAN", "program": "dft", "energy_above_hull_meV_per_atom": 40, "magnetic_order": "ferromagnetic", "kind_of_order_is_decided_in_this_method": false}, "notes_on_the_results": {"notes": ["With 2% less and more volume (steps of 0.02 in ln V), and the shape and atoms relaxed, in the same magnetic order, the pressure changes by +0.47 and −0.44 GPa, which is a bulk modulus of 22.8 GPa. Each 1% of volume changes a by 0.24%, b by 0.54% and c by 0.22%.", "The integral of the spin density's size, which is 0.38 μB per atom, changes by −1.81% when squeezed and by +1.12% when stretched, so d ln m/d ln V is 0.73. The net moment changes by −0.004 and −0.002 μB per formula unit.", "The remaining notes are on the crystal's structure and ground state.", "The magnetic order is undecided, since a rougher run with opposed spins, which are slight within the atomic spheres, ended near or below parallel spins and wasn't followed up."]}, "run_times": {"this_property": ["r²SCAN relaxation in a fixed cell, 8 runs (6 atoms, 480 k-points, spin-polarised): from 26 s (1 step) to 2.1 min (4 steps) on 16 vCPUs, summing to 9.8 min."]}}